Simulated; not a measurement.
{"formula": "InGaN2", "space_group": "I-42d", "property": "surface energy and band edges", "of": {"face": "(1 0 1)", "terminations": ["half a plane of N, with In at 0.53 Å beneath it as cut", "half a plane of N, with In at 0.53 Å beneath it as cut"]}, "method": {"name": "r²SCAN on a slab, with HSE06 for the band edges that are marked so", "program": "dft", "known_error": "In our tests on ten faces, ionisation energies were on average 0.4 eV off in HSE06 and 0.8 in r²SCAN, and up to 1.1 and 1.7 too low (MgO), and seven faces' affinities 0.3 and 0.4 eV off on average, and up to 0.9 and 1.2; the surface energy is untested."}, "notes": ["The band edges are the crystal's own, and leave out the face's states in the gap, which either side may hold.", "The cut leaves half of one plane on each side, and a face that ends in a whole plane can have very different values.", "The cut breaks 12.0 In–N (2.16 Å) and 4.0 Ga–N (1.96 Å) bonds per nm², for the two new faces together.", "The slab's two sides end in the same planes, but their atoms may lie differently, so its energy and stress are their means, and any pair of numbers has one for each.", "The slab is bare and stoichiometric. A learned potential (PET-OMat) chose its cut and starting positions, from which r²SCAN relaxed it, with its middle held. A reconstruction may have been missed."], "caution": "Some of these results are doubtful; see the notes after them.", "values": {"mean_surface_energy_J_per_m2": 2.3, "ionisation_energy_eV": [5.59, 5.77], "electron_affinity_eV": [4.81, 5.0], "ionisation_energy_hse06_eV": [6.04, 6.11], "electron_affinity_hse06_eV": [4.54, 4.62], "filled_surface_states_above_valence_top_eV": 0.46, "mean_tensile_surface_stress_averaged_over_directions_N_per_m": 0.8, "outer_atoms_move_out_from_slab_middle_A": [{"N": 0.09}, {"N": 0.07}]}, "structure": {"cell": {"a": 4.771, "c": 9.364}, "sites": [["In", "4a", 0, 0, 0], ["Ga", "4b", 0, 0, 0.5], ["N", "8d", 0.2863, 0.25, 0.125]], "relaxed_in": "r²SCAN", "starting_structure": "a calculated one from the Alexandria database", "slab": {"atoms": 80, "thickness_A": 21.3, "surface_cell": {"a": 5.77, "b": 8.88, "gamma": 101.9}}}, "ground_state": {"method": "r²SCAN", "program": "dft", "energy_above_hull_meV_per_atom": 33, "magnetic_order": "none"}, "notes_on_the_results": {"notes": ["Relaxing forms new In–N bonds of 2.14 Å in place of severed ones.", "It moves In atoms by up to 1.9 Å, so the values are of a face that has rearranged, and may no longer end as it was cut.", "The surface stress isn't converged with thickness: a thinner slab gives 1.6 N/m.", "Another cut of this face gives 2.27 J/m².", "Another cut of this face, which the learned potential puts about as low or lower, wasn't calculated to the end or failed a check.", "The remaining notes are on the crystal's structure and ground state.", "At its size, the gap in r²SCAN is typically 20 to 40% too narrow, by our tests, and can be under half the real one."]}, "run_times": {"this_property": ["The learned potential PET-OMat, first guess at the structure, which DFT may not use (8 atoms): 10 s on 4 vCPUs (AMD EPYC).", "The learned potential PET-OMat, screening and relaxations of candidate slabs, 4 runs (at most 128 atoms): from 49 s (1 face) to 5.5 min (13 faces) on 16 vCPUs (AMD EPYC), summing to 8.2 min.", "r²SCAN relaxation in a fixed cell, 8 runs (cell with vacuum): from 29 s (32 atoms, 16 k-points, 5 steps) to 1.9 min (48 atoms, 15 k-points, 17 steps) on 16 vCPUs (AMD EPYC), summing to 8.4 min.", "r²SCAN single point, 19 runs: from 14 s (48 atoms, 6 k-points, cell with vacuum) to 7.9 min (80 atoms, 70 k-points, cell with vacuum) on 16 vCPUs (AMD EPYC), summing to 25 min.", "r²SCAN single point, 8 runs: from 5 s (8 atoms, 250 k-points) to 60 s (8 atoms, 1,920 k-points) on 4 vCPUs (AMD EPYC), summing to 3.1 min.", "r²SCAN single point with band energies, 4 runs (cell with vacuum): from 70 s (48 atoms, 25 k-points, bands at 38 k-points) to 2.7 min (80 atoms, 20 k-points, bands at 29 k-points) on 16 vCPUs (AMD EPYC), summing to 7.5 min.", "r²SCAN single point with band energies, 2 runs (8 atoms, bands at 1 k-point): 5 s (6×6×6 k-mesh) and 6 s (147 k-points) on 4 vCPUs (AMD EPYC).", "HSE06 single point (8 atoms, 147 k-points): 29 s on 16 vCPUs (Intel Xeon).", "HSE06 single point, 4 runs (cell with vacuum): from 3.8 min (32 atoms, 9 k-points) to 27 min (48 atoms, 8 k-points) on 16 vCPUs (AMD EPYC), summing to 61 min.", "Together these used 30 vCPU-hours.", "These runs were for 6 cuts of its faces together."]}}